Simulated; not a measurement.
{"formula": "Na3Ca2PaS6", "space_group": "C2/m", "property": "effective masses", "method": {"name": "r²SCAN without spin–orbit coupling or phonons, as the bare bands' conductivity masses, averaged over each edge's carriers at 300 K", "program": "The DFT code and BoltzTraP2 26.3.1"}, "notes": ["A carrier's mass is the harmonic mean over directions.", "The distance to the next band is the least at one k-point, among the states within 0.1 eV of the edge.", "A density-of-states mass gives the effective density of states at 300 K, and can lie under the conductivity mass where a band isn't parabolic.", "Values are capped at 50 mₑ. A heavier mass is only rough, and the interpolation's noise can make it far too light.", "In reality an actinide's 5f bands are much changed by spin–orbit coupling and by correlation, which are left out, so the figures for any edge that is made of them are only a rough guide.", "Coordinates of k are in the reciprocal axes of the conventional cell.", "The remaining notes are on the crystal's structure and ground state.", "Few compounds of Pa have been made, so a missing competing phase is likelier than usual.", "The gap in r²SCAN is typically 20 to 30% too narrow, by our tests.", "With spin–orbit coupling a gap in r²SCAN is usually too narrow, so it needn't be nearer the real one than the gap without."], "caution": "Some of these results are doubtful; see the notes after them.", "values": {"electron_mass_mₑ": "over 50", "electron_masses_by_direction_mₑ": {"at 8° from a": 45, "along b": 47, "at 8° from the normal to the ab plane": "over 50"}, "electron_density_of_states_mass_mₑ": 21, "effective_density_of_conduction_states_at_300_K_per_cm3": 2.4e+21, "conduction_bottom_at": "zone-boundary point k = (0, 1, 0.5)", "distance_to_the_next_conduction_band_eV": 0.14, "hole_mass_mₑ": 2.6, "hole_masses_by_direction_mₑ": {"at 4° from the normal to the bc plane": 2.0, "along b": 2.5, "at 4° from c": 3.8}, "hole_density_of_states_mass_mₑ": 6.3, "effective_density_of_valence_states_at_300_K_per_cm3": 4e+20, "valence_top_at": "near k = (0.35, 0.43, −0.27)", "distance_to_the_next_valence_band_eV": 0.13}, "structure": {"cell": {"a": 6.976, "b": 12.081, "c": 6.987, "beta": 109.54}, "sites": [["Na", "2a", 0, 0, 0], ["Na", "4g", 0, 0.3309, 0], ["Ca", "4h", 0, 0.1666, 0.5], ["Pa", "2d", 0, 0.5, 0.5], ["S", "4i", 0.2618, 0, 0.7271], ["S", "8j", 0.2343, 0.3424, 0.7304]], "relaxed_in": "r²SCAN", "starting_structure": "a calculated one from the Alexandria database"}, "ground_state": {"method": "r²SCAN", "program": "dft", "energy_above_hull_meV_per_atom": 0, "magnetic_order": "none"}, "notes_on_the_results": {"notes": ["Electrons, whose edge lies at the zone-boundary point k = (0, 1, 0.5): 45.2 mₑ at 8° from a, 47.2 along b and 110 at 8° from the normal to the ab plane, with a harmonic mean of 57. Their density-of-states mass, with all bands and valleys, is 20.9 mₑ. At the edge's own wavevector, the next band lies 0.34 eV higher. Among the states within 0.1 eV of the edge, that vertical distance falls to about 0.14 eV."], "on_the_method": {"known_error": "We have no test on bands as narrow as its electrons', whose masses depend strongly on the functional, and whose real carriers often hop as small polarons."}}, "run_times": {"this_property": ["r²SCAN single point with band energies, 5 runs (12 atoms, 32 k-points): from 4 s (bands at 64 k-points) to 16 s (bands at 267 k-points) on 16 vCPUs, summing to 49 s.", "r²SCAN single point with band energies (12 atoms, 32 k-points, bands at 1 k-point): 7 s on 4 vCPUs (AMD EPYC).", "BoltzTraP2, band interpolation and Boltzmann transport (12 atoms, 10 bands, 577 irreducible k-points): 6 s on 4 vCPUs (AMD EPYC).", "Together these used 14 vCPU-minutes."]}}